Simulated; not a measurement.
{"material": "amorphous Si₅₃Mg₃₉La₈ oxynitride with 15% N", "nominal_atomic_percent": {"La": 3.25, "Mg": 15.85, "N": 8.9, "O": 50.45, "Si": 21.54}, "how_its_cells_were_made": "The learned potential PET-MAD-S 1.6 cooled 6 melts of about 100 atoms (starting temperature 3700 to 4000 K) at 82 to 89 K/ps, with its pressure corrected to DFT's, to 45% of their starting temperature, and then to 300 K in a few ps. VASP, in r²SCAN+rVV10 without spin, then relaxed each glass's atoms and volume at 0 K. Springs kept the hot anions from pairing. So fast a quench leaves more disorder than a real glass has, and the composition may really crystallise or unmix.", "cell": "Number 1 of 6. One cell's values scatter about the glass's.", "atoms_in_the_cell": {"La": 3, "Mg": 16, "N": 9, "O": 51, "Si": 22}, "structure": {"method": "A learned potential's quench, last relaxed in r²SCAN+rVV10 by our DFT code.", "cubic_cell_side_angstrom": 10.733, "positions_angstrom": {"La": [[9.09, 6.37, 4.06], [8.02, 1.97, 8.58], [4.52, 8.73, 5.34]], "Mg": [[0.54, 4.21, 9.58], [2.11, 9.4, 7.88], [0.55, 2.79, 7.21], [3.31, 1.7, 5.53], [6.22, 6.26, 0.98], [9.62, 3.4, 1.67], [5.24, 3.97, 9.39], [7.89, 2.42, 3.96], [6.02, 5.91, 7.27], [3.59, 4.94, 6.11], [1.68, 6.44, 3.68], [5.64, 9.67, 1.42], [9.24, 8.28, 6.52], [3.95, 0.93, 10.68], [10.02, 0.78, 5.82], [1.0, 0.36, 10.36]], "N": [[7.06, 1.84, 6.15], [5.39, 1.57, 1.29], [7.82, 0.81, 0.01], [4.14, 10.34, 2.95], [7.21, 6.08, 9.56], [1.17, 10.41, 3.52], [9.16, 0.51, 3.98], [6.93, 3.42, 10.41], [7.55, 9.78, 2.24]], "O": [[10.59, 6.47, 2.37], [6.0, 1.5, 3.87], [0.59, 7.85, 4.35], [1.92, 5.75, 5.6], [5.2, 6.04, 5.41], [8.68, 5.31, 0.9], [6.77, 4.11, 4.8], [9.05, 8.14, 8.57], [3.74, 7.56, 9.72], [10.1, 0.12, 1.38], [9.28, 4.02, 9.34], [0.53, 9.36, 9.43], [4.66, 0.37, 5.87], [6.4, 4.02, 7.56], [2.29, 0.55, 1.11], [6.81, 10.05, 4.95], [1.79, 7.04, 7.9], [4.18, 8.99, 7.75], [8.99, 8.96, 0.18], [10.61, 9.71, 6.08], [7.9, 2.63, 2.06], [6.69, 5.99, 3.02], [1.77, 4.08, 3.59], [3.51, 2.13, 3.45], [1.19, 2.37, 9.4], [6.38, 8.51, 9.19], [7.31, 7.32, 7.05], [2.44, 8.75, 1.66], [4.54, 3.25, 5.86], [2.37, 5.32, 9.9], [3.95, 2.48, 9.34], [0.56, 2.33, 5.26], [0.29, 4.48, 0.76], [2.4, 2.18, 7.11], [2.76, 6.22, 1.64], [10.17, 6.54, 6.37], [3.45, 7.45, 3.68], [4.4, 4.59, 3.38], [5.04, 7.76, 1.51], [2.56, 0.29, 9.01], [4.76, 5.18, 0.17], [0.78, 4.65, 7.68], [9.76, 3.98, 3.78], [2.35, 9.38, 5.81], [0.24, 2.12, 2.64], [2.97, 3.67, 1.3], [4.73, 9.93, 10.39], [4.1, 5.61, 7.93], [10.53, 6.91, 10.4], [8.61, 8.5, 4.56], [9.86, 1.56, 7.52]], "Si": [[3.2, 3.62, 2.89], [6.14, 3.26, 6.15], [0.42, 3.16, 3.91], [0.89, 6.01, 6.83], [3.02, 6.43, 8.82], [8.52, 10.33, 0.95], [0.98, 9.28, 4.91], [7.52, 7.47, 8.68], [8.08, 9.87, 3.83], [6.96, 2.1, 0.81], [4.79, 1.17, 2.79], [3.54, 7.63, 2.08], [3.23, 5.09, 0.56], [10.07, 8.39, 9.86], [2.59, 1.88, 8.67], [10.53, 0.52, 2.92], [5.75, 5.25, 4.08], [2.52, 10.25, 2.34], [4.76, 8.82, 9.25], [6.11, 0.74, 5.34], [10.27, 5.9, 0.92], [8.02, 4.7, 10.13]]}}, "density": {"method": "The volume that VASP's r²SCAN+rVV10 gave after the learned potential's quench.", "known_error": "It was 4% from the measured density (root mean square) in 45 oxide glasses and dense films.", "g_per_cm3": 3.18}, "thermal_conductivity": {"method": "Calculated by the harmonic theory of Allen and Feldman, in r²SCAN+rVV10 without spin, by our plane-wave PAW DFT code. That relaxed the cell's atoms again at its volume, to 0.003 eV/Å, and found its force constants by perturbation theory, at 500 eV and Γ. They were interpolated to 4×4×4 wavevectors, with the long-ranged forces of the Born charges. A mode's diffusivity sums its couplings to the others by the heat flux, and we gave that sum's delta function a Gaussian's standard deviation of 1.4 meV, which is four spacings of the lower half of the modes. The modes have Bose–Einstein statistics, and the structure is frozen at every temperature. Anharmonicity, the long free paths of sound waves, any electrons' heat and a film's interfaces are left out.", "known_error": "It usually reads low, and it failed its check on films. For about 55 bulk oxide glasses at room temperature, it gave a median 0.8 of the measured value, and 0.65 to 1.1 for eight in ten. About a quarter of those were measured as diffusivities, which we multiplied by our own heat capacities. For 19 oxide and nitride films the median was 0.8 too, but that range was 0.5 to 1.6, and it predicted the changes between one laboratory's films no better than assuming none. In–Zn and In–Ga–Zn oxides read 0.45 to 0.75, and no oxide of Hf or Zr could be checked. Other temperatures are nearly unchecked, and the cold values can be much lower still, as Si₃N₄'s was at 100 K.", "at_300_k_w_per_m_k": 0.941, "along_x_y_and_z_at_300_k_w_per_m_k": [0.91, 0.929, 0.984], "by_temperature_w_per_m_k": {"100 K": 0.436, "150 K": 0.635, "200 K": 0.773, "250 K": 0.87, "300 K": 0.941, "400 K": 1.03, "500 K": 1.09, "600 K": 1.13}}, "dielectric_response": {"method": "Perturbation theory in r²SCAN+rVV10 by our DFT code, on a shifted 2×2×2 mesh, with the ions' part from the harmonic modes at Γ. One soft mode can dominate that part in a cell.", "known_error": "These weren't themselves checked against measurements. In 356 oxide cells both constants were a median 2% above those of a method in VASP, whose static constant erred by about 25% against measured oxides. That one was 1.6 to 1.8 times too high for five of nine films with much La or Zr, and only 0.4 to 0.6 of the four highest measured constants, those of Nb₂O₅, SrTa₂O₆, LaLuO₃ and a bismuth borate.", "electronic_dielectric_constant": 2.91, "static_dielectric_constant": 9.19, "mean_born_charges_e": {"La": 3.85, "Mg": 2.07, "N": -2.2, "O": -1.82, "Si": 3.09}}, "run_times": ["r²SCAN+rVV10 relaxation, perturbation theory with a field and Allen–Feldman sums in our DFT code (101 atoms): 452 s on 16 vCPUs (AMD EPYC)."]}